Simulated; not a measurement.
{"formula": "LaPt4Zn", "space_group": "Cmmm", "property": "relaxed structure and formation energy", "method": {"name": "r²SCAN", "program": "our DFT code", "known_error": "On alloys and other crystals with few anions or none in our tests, it missed measured formation enthalpies by 0.05 eV per atom and volumes by 1.5% on average. Its competing phases and elements may have used one too. Put on one zero, their energies agreed within 0.13 meV per atom in nine of ten, but about one magnetic run in fifty ended in another state."}, "notes": ["A learned potential took the relaxation's first steps, and DFT finished it. No distortion of lower symmetry was looked for, except any that an order of spins or orbitals brings, so the crystal may be unstable against one.", "The values with spin–orbit coupling rest on a further run, with no atom moved. All the others leave it out. In our tests on six compounds, our DFT code and VASP differed by 0.01 eV per atom on average in the coupling's effect on the formation energy.", "The hull is built from a list of measured and predicted phases of these elements, in the same method. Most of those were relaxed by a learned potential and then loosely by DFT, which in a few left the potential's cell as it was.", "In our tests the cohesive energies of 22 transition metals missed by 0.4 eV per atom on average, and a compound carries its elements' errors in proportion.", "The states at the Fermi level are averaged over about 0.1 eV.", "A label such as Pt1 counts that element's sites, in the structure's order.", "The formation energy is relative to double hcp La, fcc Pt and hcp Zn."], "caution": "Some of these results are doubtful; see the notes after them.", "structure": {"cell": {"a": 5.534, "b": 8.949, "c": 4.432}, "sites": [["La", "2a", 0, 0, 0], ["Pt", "4f", 0.25, 0.25, 0.5], ["Pt", "4i", 0, 0.3345, 0], ["Zn", "2c", 0.5, 0, 0.5]], "relaxed_in": "r²SCAN", "before_relaxation": {"source": "a guess, made by putting other elements into another crystal's structure, and relaxing or resizing it with learned potentials", "space_group": "Cmmm", "cell": {"a": 5.554, "b": 8.965, "c": 4.425}, "sites": [["La", "2a", 0, 0, 0], ["Pt", "4f", 0.25, 0.25, 0.5], ["Pt", "4i", 0, 0.3373, 0], ["Zn", "2c", 0.5, 0, 0.5]]}}, "values": {"formation_energy_eV_per_atom": -0.914, "energy_above_hull_meV_per_atom": 0, "cohesive_energy_eV_per_atom": 5.6, "band_gap_eV": 0.0, "states_at_fermi_level_per_eV_per_atom": 0.42, "unenhanced_sommerfeld_coefficient_mJ_per_K2_per_mol_of_atoms": 0.98, "density_g_per_cm3": 14.9, "volume_Å3_per_atom": 18.29, "magnetic_order": "none", "formation_energy_with_spin_orbit_eV_per_atom": -0.878, "band_gap_with_spin_orbit_eV": 0.0, "states_at_fermi_level_with_spin_orbit_per_eV_per_atom": 0.46, "dimensions_of_bonding": 3, "is_polar": false, "nearest_neighbours_Å": {"Pt–Zn": 2.63, "La–Pt": 2.99}, "neighbours": {"La": "14 Pt (2 at 2.99, 4 at 3.14 and 8 at 3.44 Å) and 4 Zn at 3.55 Å", "Pt1": "2 Zn at 2.63 Å, 6 Pt (4 at 2.72 and 2 at 2.77 Å) and 4 La at 3.44 Å [icosahedron]", "Pt2": "2 Zn at 2.67 Å, 7 Pt (4 at 2.72, 1 at 2.96 and 2 at 3.15 Å) and 3 La (1 at 2.99 and 2 at 3.14 Å)", "Zn": "8 Pt (4 at 2.63 and 4 at 2.67 Å) and 4 La at 3.55 Å [icosahedron]"}, "lowest_mixture_of_other_formulas": [{"formula": "La2Pt9Zn", "space_group": "Cmmm", "share_of_atoms": 0.417, "formation_energy_eV_per_atom": -0.873, "structure_is_by_analogy": true}, {"formula": "La7Pt16", "space_group": "I-42m", "share_of_atoms": 0.319, "formation_energy_eV_per_atom": -1.148, "structure_is_by_analogy": true}, {"formula": "PtZn", "space_group": "P4/mmm", "share_of_atoms": 0.264, "formation_energy_eV_per_atom": -0.632, "structure_is_from": "the Materials Project"}], "energy_above_that_mixture_meV_per_atom": -16}, "notes_on_the_results": {"notes": ["Learned potentials relaxed some other structures of this formula and put them higher, and DFT didn't calculate them, so one may still be lower. The nearest is in space group P-6m2, and is estimated to lie about 45 meV per atom higher.", "The relaxed crystal is itself among the listed phases, one built by analogy with a form of LaNi₄Al.", "No lower state came from starting with parallel spins."]}, "run_times": {"relaxation_and_ground_state": ["The learned potential PET-MAD, first guess at the structure, which DFT may not use (6 atoms): 12 s on 4 vCPUs (AMD EPYC).", "Our DFT code, r²SCAN single point, 5 runs (6 atoms): from 8 s (288 k-points, light settings) to 13 s (768 k-points) on 4 vCPUs (AMD EPYC), summing to 52 s.", "Our DFT code, r²SCAN relaxation (6 atoms, 360 k-points, 5 steps): 20 s on 4 vCPUs (AMD EPYC).", "Our DFT code, r²SCAN single point with band energies (6 atoms, 420 k-points, bands at 315 k-points): 11 s on 16 vCPUs (AMD EPYC).", "Our DFT code, r²SCAN single point with density of states (6 atoms, 216 k-points, 1,728-point k-mesh for the density of states): 23 s on 4 vCPUs (AMD EPYC).", "Our DFT code, r²SCAN+SOC single point with density of states (6 atoms, 216 k-points, 1,728-point k-mesh for the density of states): 19 s on 16 vCPUs (Intel Xeon).", "Together these used 15 vCPU-minutes."]}}